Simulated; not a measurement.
{"formula": "VOI", "space_group": "Pmmn", "property": "relaxed structure and formation energy", "method": {"name": "r²SCAN+U+rVV10 (U = 1 eV on V)", "program": "dft", "known_error": "On oxides and halides with a U in our tests, it missed measured formation enthalpies by 0.03 eV per atom and volumes by 2% on average. Its competing phases and elements may have used any of our builds. Put on one zero, their energies agreed within 0.13 meV per atom in nine of ten, but about one magnetic run in fifty ended in another state."}, "notes": ["The values with spin–orbit coupling rest on a further run, with no atom moved and the spins started along c. All the others leave it out.", "The hull is built from a list of measured and predicted phases of these elements, in the same method. Most of those were relaxed by a learned potential and then loosely by DFT, which in a few left the potential's cell as it was.", "The energies of the metals with a U, and of O₂, F₂ and Cl₂, each have a shift that is fitted to measured formation enthalpies.", "The formation energy is relative to V's fitted energy, O₂'s fitted energy and solid I₂.", "Our list of phases has no other structure of this formula, so none was compared.", "Its gap is called direct or indirect in the zone of the magnetic cell, which is twice as large as the crystal's primitive cell and folds its bands.", "In our tests on oxides, the gap in r²SCAN with a U missed measured ones by 0.5 eV on average, and was about as often too wide as too narrow.", "r²SCAN+U+rVV10 can choose the wrong magnetic order, or give one to a crystal that really has none."], "caution": "Some of these results are doubtful; see the notes after them.", "structure": {"origin_choice": 2, "cell": {"a": 3.594, "b": 3.81, "c": 9.055}, "sites": [["V", "2a", 0.25, 0.25, 0.0931], ["O", "2b", 0.25, 0.75, 0.0355], ["I", "2b", 0.25, 0.75, 0.6797]], "relaxed_in": "r²SCAN+U+rVV10 (U = 1 eV on V)", "before_relaxation": {"source": "a calculated one from the Open Quantum Materials Database", "space_group": "Pmmn", "origin_choice": 2, "cell": {"a": 3.613, "b": 3.89, "c": 8.916}, "sites": [["V", "2a", 0.25, 0.25, 0.0965], ["O", "2b", 0.25, 0.75, 0.0385], ["I", "2b", 0.25, 0.75, 0.6709]]}}, "values": {"formation_energy_eV_per_atom": -1.591, "energy_above_hull_meV_per_atom": 72, "band_gap_eV": 0.69, "gap_is_direct": false, "least_direct_gap_eV": 0.88, "density_g_per_cm3": 5.19, "volume_Å3_per_atom": 20.66, "magnetic_order": "antiferromagnetic", "kind_of_order_is_decided_in_this_method": true, "net_moment_μB_per_formula_unit": 0.0, "formation_energy_with_spin_orbit_eV_per_atom": -1.584, "band_gap_with_spin_orbit_eV": 0.68, "dimensions_of_bonding": 2, "is_polar": false, "nearest_neighbours_Å": {"V–O": 1.97, "V–I": 2.73}, "neighbours": {"V": "4 O (2 at 1.97 and 2 at 2.14 Å) and 2 I at 2.73 Å", "O": "4 V (2 at 1.97 and 2 at 2.14 Å)", "I": "2 V at 2.73 Å (82° apart)"}, "shortest_distances_of_other_pairs_Å": {"V–V": 3.11}, "lowest_mixture_of_other_formulas": [{"formula": "V2O3", "space_group": "C2/c", "share_of_atoms": 0.556, "formation_energy_eV_per_atom": -2.526, "structure_is_from": "the Materials Project"}, {"formula": "VI3", "space_group": "P-1", "share_of_atoms": 0.444, "formation_energy_eV_per_atom": -0.585, "structure_is_by_analogy": true}], "energy_above_that_mixture_meV_per_atom": 72}, "notes_on_the_results": {"notes": ["DFT reaches this structure both by itself and after a learned potential has taken the relaxation's first steps. No distortion of lower symmetry was looked for, except any that an order of spins or orbitals brings, so the crystal may be unstable against one.", "Through its 4 O and 2 I, V shares edges with 6 V, and corners with 2 V (V–O–V 149°).", "The strongest bonds, judged by their lengths, form layers, and the shortest contact between those is I–I at 4.18 Å.", "The relaxed crystal is itself among the listed phases, one built by analogy with a form of VOBr.", "Occupations of the d shells' natural orbitals, out of 1 for each spin, with U = 1 eV on V: V, majority 0.99 × 2, 0.28, 0.25, 0.17 and minority 0.22, 0.21, 0.11, 0.08, 0.07.", "The electrons with a U may settle in several states, and this is the lowest that a search found in this cell."]}, "run_times": {"relaxation_and_ground_state": ["The learned potential PET-OMat, first guess at the structure, which DFT may not use (6 atoms): 7 s on 4 vCPUs (AMD EPYC).", "r²SCAN+U+rVV10 single point, 17 runs: from 9 s (12 atoms, 24 k-points, spin-polarised, light settings) to 31 s (6 atoms, 168 k-points, spin-polarised, light settings) on 4 vCPUs (Intel Xeon), summing to 5.3 min.", "r²SCAN+U+rVV10 single point, 5 runs (spin-polarised, light settings): from 7 s (12 atoms, 84 k-points) to 24 s (24 atoms, 48 k-points) on 16 vCPUs (Intel Xeon), summing to 67 s.", "r²SCAN+U+rVV10 search for the lowest filling of the orbitals, 3 runs (spin-polarised, light settings): from 26 s (12 atoms, 12 k-points) to 2.0 min (6 atoms, 18 k-points) on 4 vCPUs (Intel Xeon), summing to 3.1 min.", "r²SCAN+U+rVV10 relaxation, 6 runs (spin-polarised): from 10 s (6 atoms, 128 k-points, 7 steps) to 42 s (12 atoms, 72 k-points, 6 steps) on 16 vCPUs (Intel Xeon), summing to 1.8 min.", "r²SCAN+U+rVV10 relaxation (6 atoms, 80 k-points, spin-polarised, 5 steps): 25 s on 4 vCPUs (Intel Xeon).", "r²SCAN+U+rVV10 single point with band energies, 6 runs (12 atoms, spin-polarised): from 11 s (168 k-points, bands at 9 k-points) to 34 s (168 k-points, bands at 161 k-points) on 16 vCPUs (Intel Xeon), summing to 2.0 min.", "r²SCAN+U+rVV10+SOC single point with band energies (12 atoms, 60 k-points, bands at 16 k-points): 40 s on 16 vCPUs (Intel Xeon).", "Together these used 2.1 vCPU-hours."]}}